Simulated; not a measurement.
{"formula": "RbVBr3", "space_group": "P6_3cm", "property": "Bader charges", "method": {"name": "r²SCAN+U+rVV10 (U = 1 eV on V), with Bader's analysis of the density", "program": "our DFT code", "known_error": "In our tests on over 100 crystals, our DFT code's and VASP's mean charges of an element differed by 0.01 e in the median, and by about 0.3 e at most, in perchlorates, where our DFT code's match a calculation with all the electrons."}, "notes": ["A Bader charge is not an oxidation state: in a salt it's usually smaller, and in an alloy it also counts how the atoms share the space.", "Our own script averages the atoms' charges, and gives any maximum of the density on a bond between two like atoms of a non-metal or metalloid to those atoms.", "The remaining notes are on the crystal's structure and ground state.", "In our tests on five chlorides and bromides, the gap in r²SCAN with a U was up to 1.5 eV too narrow.", "r²SCAN+U+rVV10 can choose the wrong magnetic order, or give one to a crystal that really has none."], "values": {"mean_charges_e": {"Rb": 0.88, "V": 1.33, "Br": -0.73}, "mean_basin_volumes_Å3": {"Rb": 29.2, "V": 11.8, "Br": 35.7}}, "structure": {"cell": {"a": 12.774, "c": 6.287}, "sites": [["Rb", "6c", 0.3342, 0, 0], ["V", "2a", 0, 0, 0.2056], ["V", "4b", "1/3", "2/3", 0.2742], ["Br", "6c", 0.1656, 0, 0.455], ["Br", "12d", 0.1679, 0.5008, 0.5245]], "relaxed_in": "r²SCAN+U+rVV10 (U = 1 eV on V)", "starting_structure": "a measured one from the Crystallography Open Database"}, "ground_state": {"method": "r²SCAN+U+rVV10", "program": "our DFT code", "energy_above_hull_meV_per_atom": 0, "magnetic_order": "antiferromagnetic"}, "run_times": {"this_property": ["Our DFT code, r²SCAN+U+rVV10 single point with Bader charges (30 atoms, 54 k-points, spin-polarised): 2.2 min on 16 vCPUs (AMD EPYC)."]}}